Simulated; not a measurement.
{"formula": "Cu2InSn", "space_group": "Amm2", "property": "Mössbauer parameters", "of": {"nucleus": "119Sn"}, "method": {"name": "r²SCAN", "program": "dft", "known_error": "In our tests its isomer shifts missed 27 measured ones by 0.12 mm/s on average, and its splittings were typically a quarter off, and too large for tin(II)."}, "notes": ["The parameters are for atoms at rest. Velocities are for the γ ray of 23.87 keV. The splitting has the sign of eQVzz, for the excited level's tabulated quadrupole moment Q of −132 mb (Stone, IAEA, INDC(NDS)-0833, 2021).", "The isomer shift is against CaSnO₃ or SnO₂, from the density at the nucleus by a straight line that is fitted to the measured shifts of 27 sites. How well it ranks similar crystals hasn't been tested.", "Spin–orbit coupling is left out, which can move the gradients at and beside In and Sn. In our tests it moved some heavy elements' by next to nothing, and Bi's in Bi₂Se₃ by over half.", "The remaining notes are on the crystal's structure and ground state.", "r²SCAN puts grey tin, the reference for Sn, about 0.1 eV per atom too far below white tin, the metal (against the real difference in Mehl et al., arXiv:2010.07168). So a metal's formation energy can be about 0.1 eV too high for each Sn atom, as our fit to measured intermetallics also finds, with a wide scatter. That changes its energy above the hull only where elemental Sn is a competing phase."], "values": {"sites": {"Sn": {"isomer_shift_mm_per_s": 2.21, "quadrupole_splitting_mm_per_s": -0.46, "Vzz_1e21_V_per_m2": 5.21, "asymmetry": 0.67, "Vzz_axis": "along b"}}}, "structure": {"cell": {"a": 4.095, "b": 3.614, "c": 9.61}, "sites": [["Cu", "2a", 0, 0, 0], ["Cu", "2b", 0.5, 0, 0.1512], ["In", "2a", 0, 0, 0.7203], ["Sn", "2b", 0.5, 0, 0.4319]], "relaxed_in": "r²SCAN", "starting_structure": "a calculated one from the Alexandria database"}, "ground_state": {"method": "r²SCAN", "program": "dft", "energy_above_hull_meV_per_atom": 79, "magnetic_order": "none"}, "notes_on_the_results": {"notes": ["By Löwdin's projections, Sn's valence shell holds 1.57 s and 2.77 p electrons, of which the p orbital along the axis of Vzz holds 0.88 electrons, and the two across it 0.94 each on average. These counts move charge from anions to cations, so they compare only between sites with like neighbours, and to about 0.03 electron. In our tests an imbalance of under 0.2 electron followed the gradient poorly. In a few test crystals an s electron was worth about +3.6 mm/s of shift, and a p electron −0.4.", "The remaining notes are on the crystal's structure and ground state.", "Another structure of this formula, one from Alexandria in space group Pmmn, lies 51 meV per atom below the crystal."]}, "run_times": {"this_property": ["r²SCAN single point with electric field gradients, 2 runs (4 atoms): 31 s (5,832 k-points) and 45 s (14,196 k-points) on 16 vCPUs (Intel Xeon).", "r²SCAN single point (4 atoms, 2,940 k-points): 60 s on 4 vCPUs (Intel Xeon).", "Together these used 24 vCPU-minutes."]}}